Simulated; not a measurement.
{"formula": "YInSe3", "space_group": "R3m", "property": "refractive index and optical absorption", "method": {"name": "r²SCAN+rVV10 by independent particles, moved to HSE06's gap, without excitons, local fields, phonons or spin–orbit coupling", "program": "dft", "known_error": "In our tests on 54 crystals with direct gaps over 1.2 eV, it missed the refractive index measured below the gap by 3% on average, while Abbe numbers were about a quarter too high, and absorption near the edge was often only half the measured."}, "notes": ["Local fields would lower the index and the absorption most for light polarised perpendicular to its layers. In our tests on four layered semiconductors, that index less the one within the layers was 0.2 to 0.6 too high, so a large birefringence may be half the real one, and a small one many times too small or of the wrong sign.", "The onsets share the error of HSE06's gap. In our tests on 150 semiconductors to which it gave 1 to 4 eV, HSE06 missed the measured gap by 0.3 eV on average, and was up to about 1 eV too narrow in ionic ones."], "caution": "Some of these results are doubtful; see the notes after them.", "values": {"refractive_index_at_long_wavelengths": 2.6, "electronic_permittivity": 6.77, "refractive_index_at_589_nm": 2.85, "refractive_index_at_589_nm_by_polarisation": {"across c": 2.78, "along c": 2.98}, "birefringence_at_long_wavelengths": 0.11, "birefringence_at_589_nm": 0.197, "abbe_number": null, "onset_of_direct_absorption_at_1_per_μm_eV": 1.67, "onset_above_band_gap_eV": 0.21, "onset_of_direct_absorption_at_10_per_μm_eV": 2.99, "direct_absorption_at_589_nm_per_μm": 3.0, "efficiency_of_an_ideal_solar_cell_0.5_μm_thick_by_direct_absorption_percent": 26.0}, "structure": {"cell": {"a": 4.149, "c": 29.091}, "sites": [["Y", "3a", 0, 0, 0], ["In", "3a", 0, 0, 0.4783], ["Se", "3a", 0, 0, 0.3912], ["Se", "3a", 0, 0, 0.6185], ["Se", "3a", 0, 0, 0.8498]], "relaxed_in": "r²SCAN+rVV10", "starting_structure": "a calculated one from the Alexandria database"}, "ground_state": {"method": "r²SCAN+rVV10", "program": "dft", "energy_above_hull_meV_per_atom": 29, "magnetic_order": "none"}, "notes_on_the_results": {"notes": ["Every transition is moved up by 0.42 eV, which makes the least direct gap 1.46 eV, as in HSE06. That is also its band gap.", "The transition across r²SCAN+rVV10's least direct gap, at Γ, is weak: its Kane energy 2|p|²/m is 0.73 eV, as a mean over polarisations (1.1 across c and 0.00 along c). That is summed over the 2 transitions within about 0.03 eV of the lowest. The first transition at that point whose mean Kane energy is 1 eV or more lies 0.20 eV higher.", "The polarisations' onsets lie close together: their spread, from where one reaches 1 per μm to where all do, is 0.06 eV.", "Up to 8 eV, the mean ε₂, smoothed by 0.1 eV, has peaks of 6.3 at 3.2 eV, 8.2 at 4.2 eV, 9.8 at 5.0 eV and 9.9 at 6.2 eV.", "Light of 589 nm lies above the direct gap, so the index there is the real part of a complex one, which we haven't tested and which can change fast with the wavelength. The mean index rises by 0.1537 from 656 to 486 nm, for an Abbe number of 12.0, which doesn't count, since the crystal absorbs at or near those wavelengths.", "Sunlight (AM1.5G) offers 30.3 mA/cm² above the band gap of 1.46 eV, of which a film 500 nm thick on a mirror, with no reflection at its front, absorbs 24.3. With only the radiative loss of a perfect absorber with that gap, a film's efficiency would be 26.0%.", "Spin–orbit coupling, which is left out, narrows the least direct gap by 0.15 eV, and may move the onsets by as much.", "The remaining notes are on the crystal's structure and ground state.", "At its size, the gap in r²SCAN+rVV10 is typically 20 to 40% too narrow, by our tests, and can be under half the real one."]}, "run_times": {"this_property": ["HSE06 single point with band energies (5 atoms, 121 k-points, bands at 1 k-point): 14 s on 16 vCPUs (AMD EPYC).", "r²SCAN+rVV10 single point with independent-particle optics (5 atoms, 121 k-points, 68 bands, k·p interpolation between the k-points): 25 s on 4 vCPUs (AMD EPYC).", "r²SCAN+rVV10 single point with independent-particle optics (5 atoms, 121 k-points, 1 k-point for the optics, 14 empty bands): 21 s on 4 vCPUs (AMD EPYC).", "Together these used 6.8 vCPU-minutes."]}}